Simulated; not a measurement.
{"formula": "SrCaO2", "space_group": "R-3m", "property": "Seebeck coefficient against doping and temperature", "of": {"carriers": "electrons"}, "method": {"name": "Boltzmann equation at a constant relaxation time, on HSE06's bands with spin–orbit coupling, as our own script fitted them to its levels and r²SCAN's", "program": "The DFT code and BoltzTraP2 26.3.1"}, "notes": ["BoltzTraP2 interpolated the bands from 222 k-points that symmetry leaves distinct, and misses further points near the edges by about 2 meV.", "Each mass is that of one parabolic band with as many electrons and the same conductivity or Seebeck coefficient.", "The values without an axis are for grains of all orientations side by side.", "While one sign of carrier conducts, the coefficient depends on how the relaxation time changes with energy, and not on its length. The second set of values has scattering in proportion to the density of states, which in doped crystals missed measurements by more, nearly always falling short, and sometimes had the wrong sign.", "The highest power factor is sought among the dopings of 10¹⁷ to 10²¹ per cm³ that give the coefficient the carriers' own sign, and leave the Fermi level within 0.5 eV of the gap.", "Doping only moves the Fermi level in the static crystal's bands, which is crude at 10²¹ per cm³. Phonon drag and polarons are left out, and whether the crystal can be so doped or so heated isn't calculated.", "The remaining notes are on the crystal's structure and ground state.", "The gap in r²SCAN is typically 20 to 30% too narrow, by our tests."], "caution": "Some of these results are doubtful; see the notes after them.", "structure": {"cell": {"a": 3.517, "c": 17.289}, "sites": [["Sr", "3a", 0, 0, 0], ["Ca", "3b", 0, 0, 0.5], ["O", "6c", 0, 0, 0.2452]], "relaxed_in": "r²SCAN", "starting_structure": "a calculated one from the Alexandria database"}, "values": {"net_doping_per_cm3": [1e+18, 1e+19, 1e+20, 1e+21], "seebeck_coefficient_microvolt_per_K": {"300 K": [-520, -323, -143, -37], "600 K": [-610, -412, -221, -72], "900 K": [-662, -465, -270, -103]}, "seebeck_coefficient_with_scattering_by_density_of_states_microvolt_per_K": {"300 K": [-471, -277, -108, -23], "600 K": [-563, -366, -179, -47], "900 K": [-616, -418, -226, -71]}, "seebeck_coefficient_by_axis_microvolt_per_K": {"a": {"300 K": [-520, -323, -143, -37], "600 K": [-610, -412, -221, -72], "900 K": [-663, -465, -270, -103]}, "c": {"300 K": [-520, -323, -143, -37], "600 K": [-610, -412, -220, -72], "900 K": [-662, -464, -270, -103]}}, "conductivity_over_relaxation_time_1e18_per_ohm_m_s": {"300 K": [0.053, 0.53, 5.3, 51], "600 K": [0.052, 0.52, 5.2, 50], "900 K": [0.052, 0.52, 5.1, 50]}, "conductivity_over_relaxation_time_by_axis_1e18_per_ohm_m_s": {"a": {"300 K": [0.054, 0.54, 5.3, 52], "600 K": [0.053, 0.53, 5.3, 51], "900 K": [0.052, 0.52, 5.2, 51]}, "c": {"300 K": [0.052, 0.52, 5.1, 49], "600 K": [0.051, 0.51, 5.1, 49], "900 K": [0.05, 0.5, 5.0, 48]}}, "fermi_level_above_the_conduction_band_bottom_eV": {"300 K": [-0.09, -0.03, 0.05, 0.29], "600 K": [-0.24, -0.12, 0.02, 0.28], "900 K": [-0.4, -0.22, -0.03, 0.27]}, "conductivity_mass_in_electron_masses": {"300 K": [0.53, 0.53, 0.54, 0.56], "600 K": [0.54, 0.54, 0.54, 0.56], "900 K": [0.55, 0.55, 0.55, 0.56]}, "seebeck_mass_in_electron_masses": {"300 K": [1.2, 1.2, 1.2, 1.2], "600 K": [1.2, 1.2, 1.2, 1.2], "900 K": [1.2, 1.2, 1.2, 1.2]}, "highest_power_factor_over_relaxation_time_1e10_W_per_m_K2_s": {"300 K": 11, "600 K": 30, "900 K": 55}, "doping_at_that_power_factor_per_cm3": {"300 K": 1e+20, "600 K": 3e+20, "900 K": 6e+20}, "seebeck_coefficient_at_that_power_factor_microvolt_per_K": {"300 K": -128, "600 K": -131, "900 K": -134}, "gap_of_these_bands_eV": 4.92}, "ground_state": {"method": "r²SCAN", "program": "dft", "energy_above_hull_meV_per_atom": 28, "magnetic_order": "none"}, "notes_on_the_results": {"notes": ["The bands are r²SCAN's, corrected by a fit to HSE06's own levels at 64 k-points. Near the edges the fit misses a point that is left out of it by about 2 meV, on average.", "The bands have a gap of 4.92 eV, against a gap of 3.89 eV in r²SCAN with spin–orbit coupling.", "Within 0.3 eV of their bottom, the conduction bands have minima at the zone-boundary point k = (0, 0.5, 1) (3 valleys). Here k is in the reciprocal axes of the conventional cell. Valleys with a barrier of under 15 meV between them count as one.", "The remaining notes are on the crystal's structure and ground state.", "Learned potentials relaxed some other structures of this formula and put them higher, and DFT didn't calculate them, so one may still be lower."], "on_the_method": {"known_error": "In our only tests with gaps over 1 eV in r²SCAN, on three oxides and TiCoSb, whose gaps reach 2.2 eV, it fell short of all 14 measured coefficients, typically by a third."}}, "run_times": {"this_property": ["r²SCAN+SOC single point with band energies, 3 runs (4 atoms, 196 k-points): from 13 s (bands at 33 k-points) to 14 s (bands at 88 k-points) on 4 vCPUs (AMD EPYC), summing to 40 s.", "r²SCAN+SOC single point with band energies (4 atoms, 196 k-points, bands at 141 k-points): 9 s on 16 vCPUs (AMD EPYC).", "Gaussian-process model of a hybrid's correction to the bands, 3 runs: 1 s each on 4 vCPUs (AMD EPYC), summing to 3 s.", "HSE06+SOC single point with band energies, 2 runs (4 atoms, 108 k-points, light settings): 26 s (bands at 20 k-points) and 28 s (bands at 28 k-points) on 16 vCPUs (AMD EPYC).", "BoltzTraP2, band interpolation and Boltzmann transport (4 atoms, 6 bands, 222 irreducible k-points): 7 s on 4 vCPUs (AMD EPYC).", "BoltzTraP2, band interpolation and search for valleys (4 atoms, 6 bands, 222 irreducible k-points): 4 s on 4 vCPUs (AMD EPYC).", "Together these used 20 vCPU-minutes."]}}